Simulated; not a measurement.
{"formula": "Cs3Mn2Cl2F5", "space_group": "I4/mmm", "property": "effective masses", "method": {"name": "r²SCAN+U without spin–orbit coupling or phonons, as the bare bands' conductivity masses, averaged over each edge's carriers at 300 K", "program": "The DFT code and BoltzTraP2 26.3.1"}, "notes": ["A carrier's mass is the harmonic mean over directions.", "The distance to the next band is the least at one k-point, among the states within 0.1 eV of the edge.", "The masses are averaged over magnetic domains.", "The moments are held in their order, which a real crystal may have lost at 300 K. Another order, even of nearly the same energy, can halve or double a heavy mass.", "These masses can depend strongly on the U, and with the same U two codes differed by a quarter in one of our tests. Real carriers in such a crystal may hop as small polarons, which are left out.", "The remaining notes are on the crystal's structure and ground state.", "In our tests on five chlorides and bromides, the gap in r²SCAN with a U was up to 1.5 eV too narrow. We have tested no fluoride, whose gap may be several eV too narrow.", "r²SCAN+U can choose the wrong magnetic order, or give one to a crystal that really has none."], "caution": "Some of these results are doubtful; see the notes after them.", "structure": {"cell": {"a": 4.556, "c": 24.815}, "sites": [["Cs", "2a", 0, 0, 0], ["Cs", "4e", 0, 0, 0.1689], ["Mn", "4e", 0, 0, 0.4159], ["Cl", "4e", 0, 0, 0.3147], ["F", "2b", 0, 0, 0.5], ["F", "8g", 0, 0.5, 0.0833]], "relaxed_in": "r²SCAN+U (U = 1.7 eV on Mn)", "starting_structure": "a calculated one from the Alexandria database"}, "values": {"electron_mass_mₑ": 0.48, "electron_masses_by_direction_mₑ": {"in the ab plane": 0.52, "along c": 0.41}, "electron_density_of_states_mass_mₑ": 0.47, "effective_density_of_conduction_states_at_300_K_per_cm3": 8.2e+18, "distance_to_the_next_conduction_band_of_its_spin_eV": 0.5, "hole_mass_mₑ": 27, "hole_masses_by_direction_mₑ": {"in the ab plane": 28, "along c": 25}, "hole_density_of_states_mass_mₑ": 18, "effective_density_of_valence_states_at_300_K_per_cm3": 1.9e+21, "distance_to_the_next_valence_band_of_its_spin_eV": 0.0}, "ground_state": {"method": "r²SCAN+U", "program": "dft", "energy_above_hull_meV_per_atom": 54, "magnetic_order": "antiferromagnetic"}, "notes_on_the_results": {"notes": ["The magnetic cell is twice as large as the crystal's primitive cell. That folds the bands, so the next band can be the same one, brought from another wavevector."], "on_the_method": {"known_error": "We have no test on magnets or on bands as narrow as its holes', whose masses depend strongly on the functional and the U, and whose real carriers often hop as small polarons."}}, "run_times": {"this_property": ["r²SCAN+U single point with band energies, 7 runs (24 atoms, 72 k-points, spin-polarised): from 10 s (bands at 1 k-point) to 81 s (bands at 320 k-points) on 16 vCPUs (AMD EPYC), summing to 4.4 min.", "BoltzTraP2, band interpolation and Boltzmann transport (24 atoms, 10 bands, 249 irreducible k-points): 11 s on 4 vCPUs (AMD EPYC).", "Together these used 71 vCPU-minutes."]}}